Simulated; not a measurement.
{"material": "amorphous Ta₇₀Ge₁₆Pb₉Ti₅ oxide", "family": "optical oxide films and glasses", "design": {"base": "Ta", "second": "Pb", "second_percent": 9, "third": "Ti", "third_percent": 5, "fourth": "Ge", "fourth_percent": 16}, "nominal_atomic_percent": {"Ge": 4.91, "O": 69.33, "Pb": 2.76, "Ta": 21.47, "Ti": 1.53}, "method": "One cell of this glass, which learned potentials quenched from the melt and DFT then relaxed. One cell's values scatter about the glass's. Springs kept the hot anions from pairing. So fast a quench leaves more disorder than a real glass has, and the composition may really crystallise or unmix. VASP then calculated the cells in r²SCAN+rVV10 at one k-point, without spin. A cell counts as relaxed if no force is over 0.15 eV/Å. A learned potential proposes how the ions follow a strain or a field, and directions in which it slides are pinned. That can leave one cell's modulus a fifth too high. The moduli are Voigt's averages, an upper bound. Neighbours are counted within 1.32 times the cation's usual distance to its three nearest anions, and their means are over the cations. The mean bond length averages each kind of bond's median. The formation energy is from the elements' crystals and molecules, whose runs had their own cutoff and k-meshes, with no correction. The electrons' responses are plain r²SCAN's. The spectrum is of independent electrons on a finer mesh, with the empty bands raised by HSE06's shift. Tauc's line is fitted where α is 30,000 to 200,000 per cm, and no gap is given where it ends well below the cells' lowest transitions. The index is at 633 nm, from ε∞ in a finite field, with that spectrum's dispersion.", "check_against_measurements": {"summary": "Against measurements on dense films and bulk glasses of oxides and oxynitrides, this method's mean error, and its root-mean-square error in a change, were: density 1% low and 5% (45 cases); Young's modulus 18% low and 21% (29 cases); index 1% high and 3% (34 cases); dielectric constant κ 3% low and 37% (76 cases); Tauc gap 13% low and 23% (31 cases, and 1 with no value). Over amorphous materials of all sorts, they were 1% high and 2% for 50 bond lengths, and 1% high and 13% for 53 coordination numbers. No formation energy or thermal conductivity was compared.", "properties": {"density": {"bar": "met", "least_change_taken_as_resolved": "12%"}, "Young's modulus": {"bar": "missed, with an error in a change of 21% (23% among films), against a bar of 11% and 64% for predicting no change", "least_change_taken_as_resolved": "26%"}, "refractive index": {"bar": "missed, with an error in a change of 4.1% among films, against a bar of 3.5% and 19% for predicting no change", "least_change_taken_as_resolved": "7%"}, "dielectric constant κ": {"bar": "missed, with an error in a change of 37% (45% among films), against a bar of 15% and 90% for predicting no change", "least_change_taken_as_resolved": "57%"}, "Tauc gap": {"bar": "missed, with an error in a change of 23%, against a bar of 9% and 39% for predicting no change", "least_change_taken_as_resolved": "26%"}, "mean bond length": {"bar": "missed, with an error in a change of 2.7% among films, against a bar of 2% and 22% for predicting no change", "least_change_taken_as_resolved": "4%"}, "mean coordination number": {"bar": "missed, with an error in a change of 13% (15% among films), against a bar of 10% and 69% for predicting no change", "least_change_taken_as_resolved": "17%"}}}, "atoms_in_the_cell": {"Ge": 5, "O": 70, "Pb": 3, "Ta": 22, "Ti": 1}, "density_g_per_cm3": 7.013, "youngs_modulus_gpa": 72.865, "mean_coordination": 5.516, "mean_bond_length_angstrom": 2.024, "formation_energy_ev_per_atom": -2.741, "bulk_modulus_gpa": 52.212, "shear_modulus_gpa": 28.746, "failures": [], "structure_from_the_learned_potential": {"cubic_cell_side_angstrom": 11.495, "positions_angstrom": {"Ge": [[8.211, 5.04, 9.117], [8.941, 9.039, 6.796], [1.411, 1.995, 8.875], [4.919, 6.722, 10.478], [0.838, 10.791, 0.679]], "O": [[7.656, 3.674, 2.183], [11.298, 5.546, 9.853], [2.91, 2.383, 5.405], [10.982, 3.862, 0.954], [5.398, 6.276, 6.345], [8.525, 9.326, 5.106], [1.906, 3.476, 2.26], [8.213, 1.539, 7.688], [10.38, 8.051, 6.792], [3.417, 3.141, 11.464], [5.014, 3.664, 9.24], [7.047, 8.878, 2.719], [8.85, 7.209, 2.379], [9.037, 1.317, 1.27], [0.959, 10.33, 2.329], [1.144, 2.941, 7.445], [0.969, 7.855, 8.9], [4.081, 1.511, 2.506], [5.369, 3.866, 5.878], [10.747, 10.706, 0.026], [8.972, 0.281, 9.964], [0.358, 5.909, 6.793], [9.457, 0.683, 3.948], [6.666, 1.042, 2.764], [1.378, 0.964, 0.746], [0.373, 0.556, 8.807], [7.013, 9.952, 9.309], [5.169, 5.292, 11.431], [6.933, 11.174, 0.458], [10.844, 8.582, 3.594], [10.593, 1.327, 6.495], [3.274, 4.573, 7.421], [9.616, 6.04, 4.631], [0.594, 4.327, 4.859], [3.268, 7.268, 10.755], [0.942, 2.953, 10.258], [1.245, 7.521, 4.826], [6.048, 8.028, 10.859], [7.225, 5.85, 1.424], [4.727, 10.291, 2.152], [8.265, 8.809, 0.065], [7.535, 2.453, 4.758], [0.057, 5.714, 2.954], [6.077, 11.122, 6.834], [4.766, 7.309, 4.129], [3.586, 9.205, 8.614], [0.551, 10.629, 4.964], [5.003, 4.426, 2.803], [5.103, 7.606, 1.552], [10.23, 2.649, 9.06], [5.891, 2.534, 0.408], [7.128, 4.338, 7.932], [1.894, 9.936, 11.06], [9.189, 10.303, 2.138], [3.097, 1.583, 9.088], [9.466, 5.556, 8.015], [9.058, 10.633, 7.571], [8.859, 4.198, 10.498], [2.391, 8.15, 2.385], [9.678, 8.01, 9.309], [9.68, 3.657, 3.393], [4.994, 6.433, 8.763], [0.35, 2.008, 3.741], [3.187, 5.104, 4.851], [4.119, 0.66, 0.068], [7.464, 6.411, 9.853], [7.599, 8.198, 7.582], [7.062, 5.476, 4.185], [5.913, 1.039, 9.357], [3.137, 9.585, 4.329]], "Pb": [[5.211, 8.639, 6.876], [8.785, 3.468, 6.388], [5.097, 1.625, 5.022]], "Ta": [[2.391, 8.62, 9.811], [2.75, 2.102, 1.323], [5.131, 4.808, 7.644], [8.91, 11.211, 0.405], [4.977, 5.451, 4.617], [9.054, 8.916, 3.331], [8.247, 2.003, 3.116], [4.089, 8.582, 2.887], [0.114, 3.883, 2.831], [7.093, 0.039, 8.264], [5.442, 0.332, 1.402], [8.524, 5.392, 3.149], [1.307, 9.155, 3.841], [4.575, 2.117, 10.158], [11.09, 0.735, 4.814], [7.885, 8.278, 9.686], [5.987, 4.233, 1.254], [10.965, 6.791, 8.196], [10.0, 0.919, 8.438], [10.812, 3.925, 10.556], [2.113, 3.845, 6.048], [6.981, 7.791, 1.23]], "Ti": [[11.476, 6.201, 4.877]]}}, "structure_relaxed_by_dft": {"cubic_cell_side_angstrom": 11.324, "positions_angstrom": {"Ge": [[8.124, 4.98, 9.006], [8.859, 8.746, 6.553], [1.368, 2.051, 8.916], [4.815, 6.74, 10.296], [0.874, 10.686, 0.821]], "O": [[7.375, 3.457, 2.089], [11.215, 5.548, 9.816], [2.547, 2.405, 5.642], [10.727, 3.953, 1.102], [5.236, 6.208, 6.15], [8.322, 9.008, 4.905], [1.857, 3.57, 2.244], [8.224, 1.552, 7.619], [10.306, 7.73, 6.474], [3.767, 3.316, 0.185], [4.971, 3.644, 9.08], [6.914, 8.532, 2.592], [8.753, 6.93, 1.903], [8.89, 1.071, 1.338], [0.871, 10.338, 2.511], [0.904, 3.183, 7.678], [0.921, 7.983, 8.765], [3.938, 1.484, 2.479], [5.181, 3.772, 5.827], [10.686, 10.498, 0.017], [8.838, 11.271, 9.755], [0.569, 5.883, 6.801], [9.358, 0.618, 3.974], [6.507, 0.87, 2.746], [1.296, 1.053, 0.839], [0.482, 0.515, 8.768], [6.67, 9.723, 8.781], [5.269, 5.245, 11.031], [6.813, 10.914, 0.362], [10.844, 8.309, 3.689], [10.537, 1.309, 6.497], [3.15, 4.681, 7.426], [9.281, 6.325, 4.255], [0.266, 4.379, 4.973], [3.135, 7.174, 10.515], [1.06, 2.967, 10.405], [1.419, 7.469, 4.952], [5.967, 8.068, 10.586], [6.905, 5.637, 1.462], [4.614, 10.088, 1.933], [8.201, 8.755, 11.241], [7.343, 2.287, 4.73], [0.215, 5.794, 3.065], [5.995, 11.187, 6.413], [4.691, 7.084, 3.885], [3.579, 9.26, 8.526], [0.684, 10.463, 5.106], [4.786, 4.277, 2.702], [4.95, 7.384, 1.281], [10.126, 2.439, 9.306], [5.97, 2.267, 0.272], [7.035, 4.352, 7.795], [2.028, 9.857, 11.126], [9.147, 9.816, 2.114], [3.062, 1.663, 8.955], [9.438, 5.403, 7.933], [8.902, 10.389, 7.272], [8.736, 4.181, 10.431], [2.284, 8.087, 2.331], [9.584, 8.016, 8.97], [9.434, 3.63, 3.368], [5.007, 6.51, 8.561], [0.372, 2.075, 3.783], [2.978, 4.984, 4.794], [3.927, 0.743, 0.027], [7.478, 6.396, 9.787], [7.544, 7.864, 7.346], [6.882, 5.212, 4.143], [5.866, 1.0, 9.052], [3.296, 9.439, 4.24]], "Pb": [[5.109, 8.486, 6.776], [8.642, 3.446, 6.198], [4.783, 1.561, 4.97]], "Ta": [[2.365, 8.675, 9.697], [2.714, 2.199, 1.292], [5.025, 4.806, 7.516], [8.821, 10.774, 0.432], [4.777, 5.274, 4.48], [9.032, 8.354, 3.27], [8.081, 1.862, 3.076], [4.059, 8.385, 2.668], [0.133, 3.95, 2.976], [7.02, 0.036, 7.875], [5.375, 0.324, 1.275], [8.237, 5.209, 2.956], [1.444, 9.092, 3.927], [4.625, 2.053, 9.957], [11.008, 0.718, 4.813], [7.756, 8.232, 9.362], [5.676, 4.03, 1.088], [10.907, 6.69, 8.181], [9.917, 0.825, 8.43], [10.685, 3.92, 10.567], [1.842, 3.978, 6.174], [6.907, 7.582, 1.042]], "Ti": [[11.241, 6.443, 4.898]]}}, "run_times": ["melt and quench on the learned potential PET-MAD-S 1.6 (with VASP's single points, to correct its pressure), 6 runs (101 to 104 atoms): 8,458 to 15,700 s each on 4 vCPUs (AMD EPYC, Intel Xeon).", "r²SCAN+rVV10 relaxation in VASP, 6 runs (101 to 104 atoms): 1,660 to 5,478 s each on 16 vCPUs (AMD EPYC, Intel Xeon).", "r²SCAN response to a field in VASP, 4 runs (101 to 104 atoms): 1,625 to 3,598 s each on 16 vCPUs (AMD EPYC, Intel Xeon).", "r²SCAN+rVV10 force constants in VASP, 4 runs (101 to 104 atoms): 1,223 to 2,710 s each on 16 vCPUs (AMD EPYC).", "r²SCAN+rVV10 elastic constants in VASP, 5 runs (101 to 104 atoms): 1,938 to 4,095 s each on 16 vCPUs (AMD EPYC, Intel Xeon).", "HSE06 levels in VASP, 4 runs (101 to 104 atoms): 320 to 483 s each on 16 vCPUs (AMD EPYC, Intel Xeon).", "r²SCAN optical spectrum in VASP, 4 runs (101 to 104 atoms): 911 to 1,102 s each on 16 vCPUs (AMD EPYC).", "r²SCAN response to a field in VASP (again, by damped steps, as the Born charges had missed their sum rule), 2 runs (101 to 104 atoms): 5,296 to 5,892 s each on 16 vCPUs (AMD EPYC).", "r²SCAN+rVV10 elastic constants in VASP, with no result: 2,485 s on 16 vCPUs (AMD EPYC)."]}